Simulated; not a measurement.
{"formula": "Mg2Pd4SnBi", "space_group": "R-3m", "property": "plasma frequency and Fermi velocity", "method": {"name": "r²SCAN", "program": "The DFT code and BoltzTraP2 26.3.1", "known_error": "In our tests on 28 metals, its plasma frequencies missed the measured ones by 13% in the median and were mostly too high, most of all in the magnets Fe and FeSn, at 1.7 and 2.6 times the measured."}, "notes": ["BoltzTraP2 interpolated the bands from 144 irreducible k-points. The sums over the Fermi surface are at 300 K, without spin–orbit coupling. The plasma frequency is Drude's, unscreened. All electrons are taken to have one mean free path λ, which isn't calculated. Correlations that make electrons heavier are left out."], "values": {"plasma_frequency_eV": 5.9, "rms_fermi_velocity_1e5_m_per_s": 8.53, "resistivity_times_mean_free_path_1e-16_ohm_m2": 12.2, "lowest_plasma_frequency_eV": 5.89, "highest_plasma_frequency_eV": 5.9, "resistivity_times_mean_free_path_along_best_axis_1e-16_ohm_m2": 12.1, "resistivity_times_mean_free_path_along_worst_axis_1e-16_ohm_m2": 12.4}, "structure": {"cell": {"a": 4.607, "c": 22.936}, "sites": [["Mg", "6c", 0, 0, 0.2508], ["Pd", "6c", 0, 0, 0.1181], ["Pd", "6c", 0, 0, 0.3704], ["Sn", "3a", 0, 0, 0], ["Bi", "3b", 0, 0, 0.5]], "relaxed_in": "r²SCAN", "starting_structure": "a calculated one from the Alexandria database"}, "ground_state": {"method": "r²SCAN", "program": "dft", "energy_above_hull_meV_per_atom": 43, "magnetic_order": "none"}, "notes_on_the_results": {"notes": ["The plasma frequency is 5.90 eV in the ab plane and 5.89 along c, with a root mean square of 5.90. On their own k-mesh, these sums have 0.32 states per eV and atom at the Fermi level.", "The resistivity times λ is 12.1 × 10⁻¹⁶ Ω m² in the ab plane and 12.4 along c, with a harmonic mean of 12.2."]}, "run_times": {"this_property": ["r²SCAN single point with band energies, 2 runs (8 atoms, 392 k-points): 15 s (bands at 58 k-points) and 24 s (bands at 144 k-points) on 4 vCPUs (AMD EPYC).", "r²SCAN single point with band energies (8 atoms, 392 k-points, bands at 320 k-points): 16 s on 16 vCPUs (AMD EPYC).", "BoltzTraP2, band interpolation and Boltzmann transport, 2 runs (8 atoms, 4 bands): 11 s (58 irreducible k-points) and 11 s (144 irreducible k-points) on 4 vCPUs (AMD EPYC).", "Together these used 8.3 vCPU-minutes."]}}